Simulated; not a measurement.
{"formula": "In2AsP", "space_group": "P-4m2", "property": "dielectric response", "method": {"name": "r²SCAN perturbation theory for the field, and r²SCAN+rVV10 finite displacements for the vibrations, at 0 K", "program": "dft", "known_error": "In our tests against measurements, in r²SCAN, electronic permittivities of main-group and closed-shell compounds were typically 4% too high (65 crystals), and static ones under 20 were 4% off (85, mostly measured at room temperature)."}, "notes": ["In our tests on crystals that have gaps under 1.5 eV and no Pb or Bi, the electronic permittivity was up to 40% off.", "The indices and the reflectance, at normal incidence, hold well below the gap and above the vibrations, and the polarisability is by Clausius and Mossotti's relation. A single permittivity is a mean over directions, and the single index and the reflectance follow from the mean electronic permittivity. The principal indices are listed lowest first, and the birefringence is their spread.", "Tensors have x along a and y in the plane of a and b, and a Born tensor is that of the atom at its site's listed position, with a row for each direction of the field.", "The listed frequencies are harmonic, at Γ and transverse, with each degenerate set given once. Stability away from Γ wasn't calculated.", "The static permittivity is for a cell that keeps its shape, so it leaves out any part from a piezoelectric strain."], "caution": "Some of these results are doubtful; see the notes after them.", "structure": {"cell": {"a": 4.231, "c": 5.98}, "sites": [["In", "2g", 0, 0.5, 0.2578], ["As", "1a", 0, 0, 0], ["P", "1c", 0.5, 0.5, 0.5]], "relaxed_in": "r²SCAN+rVV10", "starting_structure": "a calculated one from the Materials Project"}, "values": {"static_permittivity": 13.9, "electronic_permittivity": 11.0, "ionic_permittivity": 2.9, "refractive_index": 3.32, "principal_refractive_indices": [3.317, 3.324, 3.324], "birefringence": 0.007, "reflectance_below_the_gap": 0.289, "electronic_polarisability_Å3_per_formula_unit": 19.7, "static_permittivity_tensor": [[14.0, 0, 0], [0, 14.0, 0], [0, 0, 13.9]], "electronic_permittivity_tensor": [[11.0, 0, 0], [0, 11.0, 0], [0, 0, 11.0]], "born_charges_e": [{"site": "In", "mean": 2.58, "tensor": [[2.55, 0, 0], [0, 2.6, 0], [0, 0, 2.58]]}, {"site": "As", "mean": -2.41, "tensor": [[-2.36, 0, 0], [0, -2.36, 0], [0, 0, -2.51]]}, {"site": "P", "mean": -2.74, "tensor": [[-2.79, 0, 0], [0, -2.79, 0], [0, 0, -2.65]]}], "infrared_active_frequencies_cm-1": [59, 215, 220, 302, 302], "permittivity_that_each_adds": [0.01, 0.49, 0.96, 0.47, 0.97], "other_optical_frequencies_cm-1": [175], "highest_polar_longitudinal_frequency_cm-1": 324}, "ground_state": {"method": "r²SCAN+rVV10", "program": "dft", "energy_above_hull_meV_per_atom": 5, "magnetic_order": "none"}, "notes_on_the_results": {"notes": ["The least direct gap is only 0.57 eV in r²SCAN, whose gaps are usually too narrow, so the electronic permittivity and the figures that follow from it may be too large. In our tests r²SCAN's ε∞ was 7% above measurement in GaAs, but 29% in Cu₂O, whose band edge has d states.", "Of the 2.90 that the ions add to the mean permittivity, 0.97 comes from the vibration at 302 cm⁻¹ (kinetic energy 83% P and 17% In), 0.96 from that at 220 cm⁻¹ (64% As and 36% In) and 0.49 from that at 215 cm⁻¹ (77% As and 23% In). The polar vibrations' mean frequency, weighted by what each adds and taken over inverse squares, is 250 cm⁻¹. That leaves out those under 215 cm⁻¹, which together add only 0.01.", "The lowest optical vibration's kinetic energy is 79% In and 13% As, and the highest one's 83% P and 17% In.", "The remaining notes are on the crystal's structure and ground state.", "At its size, the gap in r²SCAN+rVV10 is typically 20 to 40% too narrow, by our tests, and can be under half the real one."]}, "run_times": {"this_property": ["r²SCAN+rVV10 finite-difference Γ-point phonons with their ground state (4 atoms, 392 k-points): 81 s on 4 vCPUs (AMD EPYC).", "r²SCAN DFPT permittivity and Born charges with their ground state (4 atoms, 392 k-points, further k-points of its own for the field's response): 71 s on 4 vCPUs (AMD EPYC).", "Together these used 10 vCPU-minutes."]}}